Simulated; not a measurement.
{"formula": "MgH2", "space_group": "Pbca", "property": "refractive index and optical absorption", "method": {"name": "r²SCAN by independent particles, moved to HSE06's gap, without excitons, local fields, phonons or spin–orbit coupling", "program": "dft", "known_error": "In our tests on 54 crystals with direct gaps over 1.2 eV, it missed the refractive index measured below the gap by 3% on average, while Abbe numbers were about a quarter too high, and absorption near the edge was often only half the measured."}, "notes": ["The onsets share the error of HSE06's gap. In our tests on 150 semiconductors to which it gave 1 to 4 eV, HSE06 missed the measured gap by 0.3 eV on average, and was up to about 1 eV too narrow in ionic ones.", "The remaining notes are on the crystal's structure and ground state.", "The gap in r²SCAN is typically 20 to 30% too narrow, by our tests."], "caution": "The crystal's structure or ground state is in some doubt; see the notes after the results.", "structure": {"cell": {"a": 4.743, "b": 9.294, "c": 4.87}, "sites": [["Mg", "8c", 0.2259, 0.117, 0.0305], ["H", "8c", 0.0129, 0.5255, 0.7578], ["H", "8c", 0.1605, 0.7041, 0.3782]], "relaxed_in": "r²SCAN", "starting_structure": "a calculated one from the Materials Project"}, "values": {"refractive_index_at_long_wavelengths": 2.0, "electronic_permittivity": 3.99, "refractive_index_at_589_nm": 2.06, "refractive_index_at_589_nm_by_polarisation": {"along a": 2.08, "along b": 2.06, "along c": 2.05}, "birefringence_at_long_wavelengths": 0.022, "birefringence_at_589_nm": 0.027, "abbe_number": 22, "onset_of_direct_absorption_at_1_per_μm_eV": 4.15, "onset_above_band_gap_eV": 1.19, "onset_of_direct_absorption_at_10_per_μm_eV": 5.18, "direct_absorption_at_589_nm_per_μm": 0, "efficiency_of_an_ideal_solar_cell_0.5_μm_thick_by_direct_absorption_percent": 0.4}, "measured": ["Measured on MgH2 (alpha, rutile type, P42/mnm): refractive index 1.96 (at 589.3 nm, along c, optical measurement).", "Measured on MgH2 (alpha, rutile type, P42/mnm): refractive index 1.95 (at 589.3 nm, in the basal plane, optical measurement)."], "ground_state": {"method": "r²SCAN", "program": "dft", "energy_above_hull_meV_per_atom": 47, "magnetic_order": "none"}, "notes_on_the_results": {"notes": ["Every transition is moved up by 0.37 eV, which makes the least direct gap 2.95 eV, as in HSE06. That is also its band gap.", "The transition across r²SCAN's least direct gap, at Γ, is forbidden or nearly so: its Kane energy 2|p|²/m is under 0.01 eV. The first transition at that point whose mean Kane energy is 1 eV or more lies 1.66 eV higher.", "Direct absorption that is under 1 per μm, but can still matter in a thick piece, begins at the least direct gap of 2.95 eV.", "Some polarisation reaches 1 per μm at 3.86 eV, and at 4.48 eV all of them do, a spread of 0.62 eV. By axis, it is first reached at 4.16 eV along a, 3.86 eV along b and 4.48 eV along c.", "Up to 10 eV, the mean ε₂, smoothed by 0.1 eV, has a peak of 12 at 7.2 eV.", "Sunlight (AM1.5G) offers 2.1 mA/cm² above the band gap of 2.95 eV, of which a film 500 nm thick on a mirror, with no reflection at its front, absorbs 0.1. With only the radiative loss of a perfect absorber with that gap, a film's efficiency would be 0.4%.", "The remaining notes are on the crystal's structure and ground state.", "The crystal lies 47 meV per atom above another structure of this formula, a measured one (COD 4124639) in space group P4_2/mnm."]}, "run_times": {"this_property": ["HSE06 single point with band energies (24 atoms, 75 k-points, bands at 1 k-point): 44 s on 16 vCPUs (Intel Xeon).", "r²SCAN single point with independent-particle optics (24 atoms, 72 k-points, 103 bands, k·p interpolation between the k-points): 68 s on 4 vCPUs (AMD EPYC).", "r²SCAN single point with independent-particle optics (24 atoms, 72 k-points, 1 k-point for the optics, 34 empty bands): 13 s on 4 vCPUs (AMD EPYC).", "Together these used 17 vCPU-minutes."]}}